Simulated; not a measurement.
{"formula": "Ca2RhB", "space_group": "R3m", "property": "plasma frequency and Fermi velocity", "method": {"name": "r²SCAN+rVV10", "program": "The DFT code and BoltzTraP2 26.3.1", "known_error": "In our tests on 28 metals, its plasma frequencies missed the measured ones by 13% in the median and were mostly too high, most of all in the magnets Fe and FeSn, at 1.7 and 2.6 times the measured."}, "notes": ["BoltzTraP2 interpolated the bands from 14668 irreducible k-points. The sums over the Fermi surface are at 300 K, without spin–orbit coupling. The plasma frequency is Drude's, unscreened. All electrons are taken to have one mean free path λ, which isn't calculated. Correlations that make electrons heavier are left out."], "values": {"plasma_frequency_eV": 4.42, "rms_fermi_velocity_1e5_m_per_s": 5.57, "resistivity_times_mean_free_path_1e-16_ohm_m2": 15.0, "lowest_plasma_frequency_eV": 2.49, "highest_plasma_frequency_eV": 5.11, "resistivity_times_mean_free_path_along_best_axis_1e-16_ohm_m2": 11.6, "resistivity_times_mean_free_path_along_worst_axis_1e-16_ohm_m2": 36.6}, "structure": {"cell": {"a": 3.674, "c": 22.962}, "sites": [["Ca", "3a", 0, 0, 0], ["Ca", "3a", 0, 0, 0.1805], ["Rh", "3a", 0, 0, 0.4234], ["B", "3a", 0, 0, 0.757]], "relaxed_in": "r²SCAN+rVV10", "starting_structure": "a calculated one from the Alexandria database"}, "ground_state": {"method": "r²SCAN+rVV10", "program": "dft", "energy_above_hull_meV_per_atom": 69, "magnetic_order": "none"}, "notes_on_the_results": {"notes": ["The plasma frequency is 5.11 eV in the ab plane and 2.49 along c, with a root mean square of 4.42. On their own k-mesh, these sums have 0.54 states per eV and atom at the Fermi level.", "The resistivity times λ is 11.6 × 10⁻¹⁶ Ω m² in the ab plane and 36.6 along c, with a harmonic mean of 15.0."]}, "run_times": {"this_property": ["r²SCAN+rVV10 single point with band energies, 7 runs (4 atoms, 578 k-points): from 15 s (bands at 88 k-points) to 36 s (bands at 320 k-points) on 4 vCPUs (Intel Xeon), summing to 3.1 min.", "r²SCAN+rVV10 single point with band energies, 9 runs (4 atoms, 578 k-points): from 17 s (bands at 1,572 k-points) to 34 s (bands at 2,933 k-points) on 16 vCPUs, summing to 4.1 min.", "BoltzTraP2, band interpolation and Boltzmann transport, 4 runs (4 atoms, 3 bands): from 8 s (88 irreducible k-points) to 26 s (1,572 irreducible k-points) on 4 vCPUs (AMD EPYC), summing to 53 s.", "BoltzTraP2, band interpolation and Boltzmann transport, 2 runs (4 atoms, 3 bands): 99 s (4,446 irreducible k-points) and 16 min (14,668 irreducible k-points) on 32 vCPUs.", "Together these used 11 vCPU-hours."]}}